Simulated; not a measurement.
{"material": "amorphous SiO₂/largely crystalline HfO₂ with an oxide layer of 75% W and 25% Mo", "family": "dipole layers between amorphous silica and largely crystalline hafnia", "design": {"dopant": "W", "codopant": "Mo", "share": 25}, "added_cations_1e14_per_cm2": {"Mo": 1.81, "W": 5.44}, "method": "Learned potentials made this structure. NEP89 quenched the two films, and PET-MAD relaxed them, and then, with every mass set to 25 u, melted the middle of the stack at 5000 K, held it at 3200 K for 4.5 ps, cooled it to 1400 K in 9 ps and then to 100 K, and relaxed it. r²SCAN at 500 eV (PAW, Γ point, dipole correction) then relaxed it for up to 12 steps, towards 0.12 eV/Å. Atoms tagged 0 stayed where the potentials put them, and those tagged 2 moved as one body. The undoped stacks' and crystalline oxides' values were calculated beforehand in the DFT code, with the same PAW files. A threshold shift is the vacuum step of a blank, which is the same stack with a layer of HfO₂, less this stack's.", "check_against_measurements": "This method missed its check: for six elements, differences between mean shifts were 0.32 V off, where 0.25 was allowed and predicting no change gives 0.44. That supports a large change's direction, and not its size. The other quantities are unchecked. No measured shift was compared for Mo. No measured shift was compared for W.", "limits": "There is no silicon channel, gate metal or fixed charge, and the layer was put at the interface by hand. The potentials have no explicit long-range electrostatics. PET-MAD's energies favour large dipoles more than r²SCAN's do, so it probably exaggerates differences between layers. The slab's free faces can set its gap. The melt's height is fixed by an assumed volume for each oxide, which the added thickness mostly repeats.", "note": "This is one small glass. Its step scatters from glass to glass by 0.6 to 1.2 V, depending on the layer, so only the mean of many is a prediction. A state's shares are as the DFT code divides it among the atoms, and another division would give other shares.", "zero_of_the_shifts": "The blank only adds HfO₂ to HfO₂, which should shift nothing, yet its vacuum step lies 0.26 ± 0.05 V from that of the stack with no layer, for an unknown cause. So the zero of these shifts is unsure by about that much, and those from the blank were mostly more negative than the measured ones. This layer's mean shift is negative from the blank and positive from the stack with no layer, so the calculation doesn't show which way it moves a threshold.", "threshold_shift_of_all_cells_V": {"mean": -0.197, "standard_error": 0.074, "cells": 125, "mean_from_the_stack_with_no_layer": 0.069}, "r2SCAN": {"vacuum_step_hafnia_less_silica_eV": -0.68, "slab_gap_eV": 2.458, "highest_filled_state_shares": {"O": 0.94, "Si": 0.0, "Hf": 0.05, "W": 0.0, "Mo": 0.0}, "lowest_empty_state_shares": {"O": 0.4, "Si": 0.01, "Hf": 0.01, "W": 0.14, "Mo": 0.44}, "threshold_shift_V": -0.908, "largest_force_left_eV_per_angstrom": 0.109, "dopants": {"Mo": {"effective_coordination_number": 3.74, "oxygen_bond_angstrom": 1.758, "share_of_its_oxygens_on_Si": 0.25, "share_of_its_oxygens_on_Hf": 0.12}, "W": {"effective_coordination_number": 4.07, "oxygen_bond_angstrom": 1.8, "share_of_its_oxygens_on_Si": 0.25, "share_of_its_oxygens_on_Hf": 0.42}}, "Si_O_Si_bridges": 44, "oxygens_on_one_Si": 8, "O_O_bonds": 0}, "structure_from_the_learned_potentials": {"cell_angstrom": [10.5, 10.5, 31.0], "elements": "O Si O O Si O O O O O O O Si Si O O Si Si O O Si O O O O O O Si Si O Si Si O Si Si Si O Si O O O Si Si O O O O O Si Si O O Si Si O O O O O O Si O O O O Si O O O O Si O O O O Hf O O Hf O O O O O O O Hf O O O O O O Hf O O O O Hf O O O Hf Hf O O Hf Hf O O O O O O O O Hf O Hf O Hf Hf O Hf O Hf O Hf O Hf Hf O Hf O O Hf O Hf Hf O O Hf O Hf W W O O O Mo W O O O O O Mo O O O O W O W O O O O O O O O W O O O", "tags": "11101010001001110000010010011111101100010101111100010010000101001011001012222211221111222121212211221211112221111112122212222121211121212221121111111111111111111111111111111111", "positions_angstrom": [[3.853, 5.101, 13.004], [2.504, 8.315, 12.536], [0.214, 2.31, 11.736], [10.174, 3.996, 5.413], [6.781, 3.383, 13.144], [6.128, 1.006, 5.891], [4.977, 2.169, 9.789], [4.032, 7.667, 8.515], [0.287, 7.834, 7.729], [8.171, 8.088, 8.079], [3.551, 7.857, 18.492], [9.475, 1.37, 5.805], [5.433, 10.312, 6.786], [3.915, 3.464, 9.588], [9.425, 9.039, 10.097], [9.122, 0.294, 12.141], [9.619, 8.668, 8.479], [2.504, 10.096, 7.047], [2.319, 4.42, 5.792], [2.261, 8.677, 6.245], [0.765, 8.012, 6.185], [6.889, 7.068, 10.093], [1.303, 0.606, 6.674], [10.314, 9.224, 5.574], [7.15, 9.148, 11.545], [5.412, 8.695, 6.468], [7.575, 3.194, 5.715], [2.245, 5.284, 13.219], [4.125, 9.286, 14.923], [4.492, 4.742, 10.465], [6.018, 8.118, 10.967], [9.474, 1.813, 12.648], [10.395, 4.109, 9.935], [4.936, 7.294, 7.21], [4.973, 5.397, 11.866], [1.021, 3.501, 10.951], [6.409, 2.52, 8.018], [6.594, 1.3, 9.079], [6.242, 6.45, 7.658], [2.419, 3.055, 10.209], [8.523, 5.543, 8.637], [8.387, 10.018, 10.935], [10.264, 0.127, 6.458], [7.744, 0.822, 10.064], [1.364, 4.63, 12.044], [8.202, 7.94, 16.389], [2.695, 2.622, 13.457], [4.934, 9.13, 10.289], [9.132, 2.937, 6.122], [0.816, 5.0, 6.046], [6.099, 10.469, 8.268], [2.598, 8.379, 10.905], [6.217, 2.586, 6.392], [9.75, 4.507, 8.511], [1.313, 9.293, 13.161], [9.269, 3.171, 7.726], [0.504, 5.069, 7.644], [4.152, 6.164, 6.334], [0.719, 6.55, 5.481], [4.172, 3.711, 16.075], [3.755, 4.588, 6.565], [1.777, 4.87, 14.708], [2.544, 9.824, 8.639], [3.454, 4.271, 8.128], [3.816, 8.657, 13.466], [7.463, 6.754, 8.65], [6.367, 4.701, 12.321], [8.171, 2.803, 12.562], [3.888, 0.28, 6.645], [4.923, 3.544, 6.066], [3.485, 8.798, 9.581], [9.679, 10.195, 7.921], [0.902, 2.63, 16.018], [2.832, 2.477, 23.567], [0.106, 2.469, 23.761], [4.236, 7.718, 24.057], [2.864, 0.72, 25.518], [8.116, 0.721, 25.518], [10.476, 4.248, 20.202], [8.588, 2.462, 16.622], [0.1, 5.965, 23.766], [8.11, 4.22, 25.532], [1.235, 9.94, 20.444], [9.356, 0.776, 21.878], [3.989, 4.174, 21.905], [3.029, 8.846, 16.032], [9.483, 4.216, 24.057], [2.86, 4.217, 25.527], [0.425, 0.714, 25.576], [9.253, 6.003, 19.962], [2.823, 5.963, 23.57], [6.699, 0.626, 21.994], [8.073, 5.963, 23.571], [7.879, 5.952, 21.411], [8.082, 2.479, 23.571], [0.106, 9.464, 23.758], [3.717, 2.669, 19.808], [3.989, 5.8, 19.936], [1.574, 2.468, 25.149], [8.113, 7.716, 25.522], [1.418, 4.307, 21.734], [5.671, 7.723, 25.587], [5.212, 7.493, 19.963], [10.169, 0.636, 19.92], [0.856, 8.201, 18.274], [9.231, 4.243, 21.891], [4.236, 4.22, 24.056], [6.824, 2.471, 25.154], [5.352, 9.468, 23.765], [8.875, 2.805, 19.635], [5.624, 6.03, 16.347], [6.714, 4.148, 21.691], [4.048, 7.67, 21.771], [0.886, 2.24, 20.416], [6.739, 7.925, 21.258], [0.421, 7.717, 25.582], [5.306, 4.195, 20.27], [5.676, 0.72, 25.579], [9.488, 7.714, 24.054], [5.669, 4.22, 25.585], [7.859, 9.604, 21.43], [4.242, 0.722, 24.053], [2.86, 7.716, 25.524], [6.82, 5.969, 25.157], [5.357, 2.472, 23.764], [7.708, 2.267, 21.46], [5.349, 5.971, 23.77], [2.807, 9.384, 21.476], [2.83, 9.467, 23.568], [2.594, 5.961, 21.41], [0.025, 7.654, 20.326], [7.936, 0.566, 19.775], [1.572, 9.464, 25.149], [10.173, 10.146, 15.547], [8.082, 9.467, 23.569], [2.532, 2.622, 21.5], [0.418, 4.215, 25.583], [9.493, 0.716, 24.051], [6.822, 9.468, 25.151], [2.926, 0.565, 18.422], [1.528, 7.72, 21.703], [1.568, 5.964, 25.153], [6.451, 5.859, 19.871], [7.423, 1.861, 18.356], [4.327, 0.893, 19.321], [6.929, 8.978, 16.829], [4.493, 9.699, 20.131], [10.318, 0.896, 17.836], [9.764, 1.72, 14.234], [5.748, 4.331, 16.232], [2.247, 7.71, 17.331], [7.694, 0.088, 16.996], [5.624, 2.234, 12.923], [3.481, 0.806, 21.808], [6.156, 2.326, 19.988], [5.624, 8.97, 15.469], [0.108, 8.739, 14.487], [1.219, 5.96, 19.919], [2.201, 5.933, 17.067], [6.353, 3.689, 17.835], [4.02, 0.408, 14.76], [9.992, 1.492, 16.143], [5.196, 7.023, 11.857], [3.945, 1.482, 13.236], [9.318, 9.2, 19.931], [9.284, 8.036, 13.734], [0.82, 7.608, 15.606], [9.92, 5.158, 16.066], [0.666, 4.087, 18.16], [3.462, 0.506, 11.921], [6.278, 8.414, 18.384], [9.23, 7.649, 21.966], [0.945, 4.536, 16.432], [5.498, 0.906, 17.979], [1.963, 6.876, 13.002], [6.767, 3.744, 14.738]]}, "structure_after_r2SCAN": {"cell_angstrom": [10.5, 10.5, 31.0], "elements": "O Si O O Si O O O O O O O Si Si O O Si Si O O Si O O O O O O Si Si O Si Si O Si Si Si O Si O O O Si Si O O O O O Si Si O O Si Si O O O O O O Si O O O O Si O O O O Si O O O O Hf O O Hf O O O O O O O Hf O O O O O O Hf O O O O Hf O O O Hf Hf O O Hf Hf O O O O O O O O Hf O Hf O Hf Hf O Hf O Hf O Hf O Hf Hf O Hf O O Hf O Hf Hf O O Hf O Hf W W O O O Mo W O O O O O Mo O O O O W O W O O O O O O O O W O O O", "tags": "11101010001001110000010010011111101100010101111100010010000101001011001012222211221111222121212211221211112221111112122212222121211121212221121111111111111111111111111111111111", "positions_angstrom": [[3.983, 4.996, 12.897], [2.608, 8.288, 12.468], [0.304, 2.259, 11.625], [10.174, 3.996, 5.413], [6.918, 3.41, 12.978], [6.128, 1.006, 5.891], [5.019, 2.134, 9.778], [4.032, 7.667, 8.515], [0.287, 7.834, 7.729], [8.171, 8.088, 8.079], [3.715, 7.791, 18.31], [9.475, 1.37, 5.805], [5.433, 10.312, 6.786], [3.961, 3.439, 9.549], [9.435, 9.013, 10.09], [9.177, 0.266, 12.087], [9.619, 8.668, 8.479], [2.504, 10.096, 7.047], [2.319, 4.42, 5.792], [2.261, 8.677, 6.245], [0.765, 8.012, 6.185], [6.915, 7.078, 10.094], [1.303, 0.606, 6.674], [10.314, 9.224, 5.574], [7.156, 9.156, 11.543], [5.412, 8.695, 6.468], [7.575, 3.194, 5.715], [2.384, 5.228, 13.092], [4.257, 9.32, 14.764], [4.586, 4.72, 10.374], [6.031, 8.129, 10.95], [9.534, 1.804, 12.507], [10.417, 4.101, 9.914], [4.936, 7.294, 7.21], [5.076, 5.376, 11.768], [1.082, 3.478, 10.874], [6.409, 2.52, 8.018], [6.594, 1.3, 9.079], [6.242, 6.45, 7.658], [2.474, 3.014, 10.148], [8.523, 5.543, 8.637], [8.399, 10.0, 10.908], [10.264, 0.127, 6.458], [7.76, 0.797, 10.033], [1.458, 4.637, 11.92], [8.372, 7.976, 15.972], [2.714, 2.586, 13.273], [4.959, 9.137, 10.258], [9.132, 2.937, 6.122], [0.816, 5.0, 6.046], [6.099, 10.469, 8.268], [2.624, 8.356, 10.846], [6.217, 2.586, 6.392], [9.75, 4.507, 8.511], [1.416, 9.249, 13.079], [9.269, 3.171, 7.726], [0.504, 5.069, 7.644], [4.152, 6.164, 6.334], [0.719, 6.55, 5.481], [4.408, 3.497, 15.721], [3.755, 4.588, 6.565], [1.92, 4.776, 14.552], [2.544, 9.824, 8.639], [3.454, 4.271, 8.128], [3.952, 8.697, 13.31], [7.463, 6.754, 8.65], [6.51, 4.744, 12.176], [8.249, 2.795, 12.314], [3.888, 0.28, 6.645], [4.923, 3.544, 6.066], [3.505, 8.81, 9.559], [9.679, 10.195, 7.921], [1.059, 2.537, 15.785], [3.155, 2.384, 23.269], [0.43, 2.376, 23.464], [4.56, 7.625, 23.759], [3.188, 0.627, 25.22], [8.439, 0.627, 25.22], [10.749, 4.158, 19.96], [8.795, 2.482, 16.499], [0.423, 5.872, 23.468], [8.433, 4.126, 25.234], [1.496, 9.782, 20.176], [9.638, 0.677, 21.592], [4.286, 4.095, 21.604], [3.194, 8.79, 15.852], [9.806, 4.122, 23.759], [3.184, 4.124, 25.229], [0.749, 0.621, 25.278], [9.536, 5.91, 19.682], [3.147, 5.87, 23.272], [6.983, 0.527, 21.733], [8.397, 5.87, 23.274], [8.158, 5.869, 21.114], [8.406, 2.386, 23.273], [0.43, 9.37, 23.46], [3.967, 2.614, 19.5], [4.282, 5.709, 19.621], [1.897, 2.375, 24.851], [8.436, 7.623, 25.224], [1.71, 4.224, 21.453], [5.995, 7.63, 25.289], [5.5, 7.402, 19.671], [10.455, 0.514, 19.664], [1.019, 8.12, 18.02], [9.519, 4.157, 21.625], [4.56, 4.126, 23.758], [7.148, 2.378, 24.856], [5.676, 9.375, 23.467], [9.093, 2.741, 19.401], [5.638, 5.91, 16.127], [7.004, 4.072, 21.374], [4.348, 7.558, 21.48], [1.147, 2.125, 20.183], [7.022, 7.82, 20.973], [0.745, 7.624, 25.284], [5.599, 4.112, 19.939], [5.999, 0.626, 25.281], [9.811, 7.621, 23.756], [5.992, 4.126, 25.288], [8.134, 9.508, 21.157], [4.565, 0.628, 23.755], [3.184, 7.623, 25.226], [7.143, 5.875, 24.859], [5.681, 2.379, 23.466], [7.98, 2.182, 21.206], [5.673, 5.878, 23.473], [3.103, 9.261, 21.187], [3.154, 9.374, 23.271], [2.899, 5.864, 21.12], [0.32, 7.577, 20.084], [8.213, 0.464, 19.495], [1.896, 9.371, 24.851], [10.22, 10.12, 15.255], [8.406, 9.374, 23.272], [2.82, 2.555, 21.205], [0.742, 4.122, 25.285], [9.816, 0.622, 23.754], [7.146, 9.375, 24.853], [3.183, 0.45, 18.258], [1.837, 7.617, 21.453], [1.892, 5.87, 24.855], [6.747, 5.784, 19.562], [7.636, 1.776, 18.151], [4.594, 0.8, 19.137], [7.141, 9.007, 16.538], [4.81, 9.566, 19.88], [10.548, 0.794, 17.586], [9.783, 1.788, 14.087], [5.911, 4.233, 16.024], [2.432, 7.624, 17.127], [7.958, 0.098, 16.69], [5.705, 2.314, 12.836], [3.781, 0.724, 21.394], [6.374, 2.183, 19.778], [5.783, 9.024, 15.244], [0.161, 8.631, 14.318], [1.5, 5.887, 19.655], [2.414, 5.847, 16.84], [6.452, 3.618, 17.672], [4.104, 0.438, 14.64], [10.119, 1.442, 15.947], [5.2, 7.006, 11.794], [4.037, 1.52, 13.122], [9.574, 9.1, 19.662], [9.439, 7.855, 13.466], [0.952, 7.547, 15.426], [10.115, 5.078, 16.006], [1.001, 3.924, 17.986], [3.639, 0.505, 11.813], [6.555, 8.346, 18.077], [9.519, 7.558, 21.683], [1.148, 4.43, 16.268], [5.758, 0.758, 17.768], [2.157, 6.829, 12.937], [7.032, 3.763, 14.569]]}, "run_times": ["melt and quench of 2 cells with the learned potential PET-MAD, 64 runs (176 atoms): 2,081 to 5,469 s each on 4 vCPUs (AMD EPYC, Intel Xeon).", "r²SCAN relaxation, 127 runs (176 atoms): 154 to 815 s each on 16 vCPUs (AMD EPYC, Intel Xeon).", "HSE06 single point, 4 runs (176 atoms): 682 to 804 s each on 16 vCPUs (AMD EPYC, Intel Xeon)."]}